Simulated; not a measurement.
{"formula": "RbPtF6", "space_group": "P-1", "property": "Bader charges", "method": {"name": "r²SCAN, with Bader's analysis of the density", "program": "our DFT code", "known_error": "In our tests on over 100 crystals, our DFT code's and VASP's mean charges of an element differed by 0.01 e in the median, and by about 0.3 e at most, in perchlorates, where our DFT code's match a calculation with all the electrons."}, "notes": ["Sites are numbered by element in the order of the structure's list, and are given only where an element's atoms differ by 0.05 e or more.", "A Bader charge is not an oxidation state: in a salt it's usually smaller, and in an alloy it also counts how the atoms share the space.", "Our own script averages the atoms' charges, and gives any maximum of the density on a bond between two like atoms of a non-metal or metalloid to those atoms.", "The values leave out spin–orbit coupling.", "The remaining notes are on the crystal's structure and ground state.", "The ground state's two gaps alone don't show whether spin–orbit coupling has inverted the bands.", "The magnetic orders were compared without spin–orbit coupling, which is strong on Pt, and can change which is lowest.", "r²SCAN can choose the wrong magnetic order, or give one to a crystal that really has none."], "caution": "The crystal's structure or ground state is in some doubt; see the notes after the results.", "structure": {"cell": {"a": 4.96, "b": 5.032, "c": 5.157, "alpha": 97.63, "beta": 96.54, "gamma": 97.57}, "sites": [["Rb", "1a", 0, 0, 0], ["Pt", "1h", 0.5, 0.5, 0.5], ["F", "2i", 0.1809, 0.5794, 0.3078], ["F", "2i", 0.2938, 0.183, 0.5729], ["F", "2i", 0.4253, 0.709, 0.8169]], "relaxed_in": "r²SCAN", "starting_structure": "a calculated one, made by putting other elements into a structure from the Materials Project or the Crystallography Open Database and relaxing it with the learned potential PET-OMat"}, "values": {"mean_charges_e": {"Rb": 0.94, "Pt": 2.31, "F": -0.54}, "charges_of_unlike_sites_e": {"F1": -0.53, "F2": -0.52, "F3": -0.58}, "mean_basin_volumes_Å3": {"Rb": 25.0, "Pt": 11.1, "F": 14.9}}, "ground_state": {"method": "r²SCAN", "program": "our DFT code", "energy_above_hull_meV_per_atom": 0, "magnetic_order": "ferromagnetic"}, "notes_on_the_results": {"notes": ["The remaining notes are on the crystal's structure and ground state.", "The crystal's relaxation began in space group R-3m with 8 atoms in the primitive cell, and didn't keep that symmetry.", "Without a U, the gap in r²SCAN of a compound with moments on an open d shell can be several times too narrow.", "Spin–orbit coupling takes the ground state's largest spin moment from 0.39 to 0.20 μB."]}, "run_times": {"this_property": ["Our DFT code, r²SCAN single point with Bader charges (32 atoms, 200 k-points, spin-polarised): 3.6 min on 16 vCPUs (Intel Xeon)."]}}